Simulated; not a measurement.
{"what": "Modifying a surface, as before an etch: added F, on bare Ru(10-10)", "coverage": "6 F atoms in the cell, which is 6.5 per nm², or 3/4 for each (1×1) cell of the unreconstructed face", "series": "The coverage changes, through 1, 2, 4, 6, 8, 12, 16 and 24 in the cell.", "method": "Plane-wave PAW DFT in our DFT code, with a smooth cutoff centred on 570 eV, a shifted 3×4 mesh, a dipole correction, and Gaussian smearing of 0.2 eV, extrapolated to zero. Slabs and gases were relaxed in r²SCAN+rVV10. RPBE and rev-vdW-DF2 are single points on the r²SCAN+rVV10 structures and lattice, and of those only rev-vdW-DF2 has dispersion. The cell keeps the untreated lattice, so a modified layer can be strained. Energies have no zero-point, thermal or spin–orbit terms, and none is a barrier. Each slab's energy had a search for lower electronic states, spin-polarised ones included. Each gas is the lowest of a few shapes, in each functional's own lowest spin, which needn't be the measured ground state.", "starting_surface": "Ru₆₄, over 91.7 Å². The slab was cut from the bulk crystal, with 8 atomic layers. The lowest 2 are held at the bulk's places.", "search": "Basin hopping with short anneals, on the learned potentials PET-MAD-XS and PET-MAD-S (1.6), which have no spin, tried 6,711 structures, with the added atoms on the surface, in its bonds and beneath it. The lowest structures with other added elements were also tried here, first on a learned potential. The surface's own atoms could move, but none was added or lost. A structure didn't count if a molecule had come off, if two like added atoms had bonded, if one lay among the held atoms, or if it stood over 6 Å above the starting top. DFT calculated 14 of them and relaxed 6, with PET-MAD-S choosing the optimiser's steps. 2 others went uncalculated, for want of time. The lowest in this cell needn't be the real surface's form, nor one that it can reach.", "known_errors": "This kind's check against measurements passed for structures, and missed for energies and levels. In r²SCAN+rVV10, 25 bond lengths of adatoms on metals, Si and Ge were off by a mean 1.3% (0.03 Å), and the commonest site was right in all 30 layers, though for I on Ni(100) the lowest structure was a rebuilt one, and not the measured overlayer. It overbound H, O, Cl and I on metals by a mean 12% of the bond to the free atom (0.41 eV in 14 cases, against a mark of 8%), and by 28% in the four with a halogen. On those 14, rev-vdW-DF2 erred by 12% and RPBE by 5%. They take the lowest calculated coverage, which can be below the measured one. In r²SCAN+rVV10, eight changes of a work function, ionisation energy or electron affinity were off by a mean 38% (0.51 eV, against a mark of 25%), and 11 of 12 measured signs were right. The largest error was 87% (2.6 eV), for O on diamond, where the search found a rebuilt layer that the real surface needn't have. Against nine measured enthalpies of reactions among main-group gases, the bare electronic energies were off by a mean 2% (0.16 eV) in r²SCAN+rVV10, 8% in RPBE, 5% in rev-vdW-DF2 and 2% in HSE06. Against four of tungsten's fluorides, which also lack spin–orbit coupling, r²SCAN+rVV10 overbound by a mean 7% (0.9 eV). Removal energies haven't been checked against measurements, and aren't etch rates. They can jump by several eV between coverages, with how well the hole heals. Of about 1,600 whose remaining atoms another calculation also reached, a fifth were over 10% lower with the rest in its lowest known form. RPBE's removal energies can be far below the others'. In one test each on Si, TiN and HfO₂, relaxing the slabs in RPBE at its own volume raised them by 1, 5 and 19% (up to 0.65 eV), which closed under a fifth of that difference. A second search, twice as hard and from another seed, ended over 0.05 eV a cell above or below the first in 3 of 78 plain overlayers, and in 33 of 76 rebuilt layers. Those 33 differed by a median 3% of the mean reaction energy (0.04 eV), and four by over 10%. On the same structures and one k-point, VASP differed from our DFT code by a mean 0.7% in both 173 reaction energies (0.01 eV) and 100 removal energies (0.03 eV).", "doubts": ["Some of these results are doubtful; see the notes after them."], "lowest_structure_in_r²SCAN+rVV10": "The added atoms lie on the surface, and break none of its back bonds.", "reaction_energies_eV (negative is downhill)": [{"reaction": "1/2 F₂(g) → F(surface)", "mean_from_the_starting_surface": {"r²SCAN+rVV10": -3.47, "RPBE": -2.92, "rev-vdW-DF2": -3.23}, "methods_on_its_sign": "they agree", "mean_from_4_to_6_in_the_cell": {"r²SCAN+rVV10": -3.28, "RPBE": -2.64, "rev-vdW-DF2": -2.98}}, {"reaction": "F(g) → F(surface)", "mean_from_the_starting_surface": {"r²SCAN+rVV10": -4.33, "RPBE": -3.9, "rev-vdW-DF2": -4.41}, "methods_on_its_sign": "they agree"}, {"reaction": "HF(g) → F(surface) + 1/2 H₂(g)", "mean_from_the_starting_surface": {"r²SCAN+rVV10": -0.66, "RPBE": -0.22, "rev-vdW-DF2": -0.52}, "methods_on_its_sign": "they agree"}], "taking_off_an_atom": {"about": "The energy to take one atom of the surface into the gas, alone or with ligands from within 5 Å. PET-MAD-S ranked up to 12 unlike atoms that have enough within that reach, mostly with only their own and the nearest others, and DFT relaxed what the easiest of those left behind. That had no further search, so each value is an upper bound on its reaction's energy in this cell. A lone atom was taken from a modified site. Bonds and moves are net changes, since a like atom can drop into the hole. Only these products were tried.", "from_this_surface": [{"leaves_as": "Ru(g)", "its_unpaired_electrons_in_r²SCAN+rVV10": 4, "energy_eV": {"r²SCAN+rVV10": 7.54, "RPBE": 6.43, "rev-vdW-DF2": 7.79}, "methods_on_the_sign": "they agree", "bonds_cut": {"Ru–Ru": 8, "Ru–F": 2}, "net_bonds_gained_by_the_rest": {"Ru–F": 1}, "atoms_tried": 2, "largest_move_of_the_rest_Å": 1.23, "doubts": ["Some of these results are doubtful; see the notes after them."], "notes_on_the_results": {"doubts": ["It's magnetic in r²SCAN+rVV10 (12.6 μB over all atoms) but hardly or not at all in RPBE, so that may be r²SCAN's known excess of magnetism.", "In r²SCAN+rVV10 the program warned of: unconfirmed state.", "In RPBE the program warned of: unconfirmed state.", "In rev-vdW-DF2 the program warned of: unconfirmed state."]}}, {"leaves_as": "RuF₄(g)", "its_unpaired_electrons_in_r²SCAN+rVV10": 4, "energy_eV": {"r²SCAN+rVV10": 7.15, "RPBE": 5.07, "rev-vdW-DF2": 6.9}, "methods_on_the_sign": "they agree", "bonds_cut": {"Ru–Ru": 8, "Ru–F": 6}, "its_ligands": "It had 2 of its 4 ligands, and took 2 from other atoms.", "atoms_tried": 5, "largest_move_of_the_rest_Å": 0.22, "doubts": ["Some of these results are doubtful; see the notes after them."], "notes_on_the_results": {"doubts": ["It's magnetic in r²SCAN+rVV10 (13.6 μB over all atoms) but hardly or not at all in RPBE, so that may be r²SCAN's known excess of magnetism.", "In r²SCAN+rVV10 the program warned of: unconfirmed state.", "In RPBE the program warned of: unconfirmed state.", "In rev-vdW-DF2 the program warned of: unconfirmed state."]}}, {"leaves_as": "RuF₅(g)", "its_unpaired_electrons_in_r²SCAN+rVV10": 3, "energy_eV": {"r²SCAN+rVV10": 8.45, "RPBE": 6.08, "rev-vdW-DF2": 7.92}, "methods_on_the_sign": "they agree", "bonds_cut": {"Ru–Ru": 8, "Ru–F": 8}, "its_ligands": "It had 2 of its 5 ligands, and took 3 from other atoms.", "atoms_tried": 2, "largest_move_of_the_rest_Å": 0.23, "doubts": ["Some of these results are doubtful; see the notes after them."], "notes_on_the_results": {"doubts": ["It's magnetic in r²SCAN+rVV10 (12.7 μB over all atoms) but hardly or not at all in RPBE, so that may be r²SCAN's known excess of magnetism.", "In r²SCAN+rVV10 the program warned of: unconfirmed state.", "In RPBE the program warned of: unconfirmed state.", "In rev-vdW-DF2 the program warned of: unconfirmed state."]}}], "from_the_starting_surface": [{"leaves_as": "Ru(g)", "its_unpaired_electrons_in_r²SCAN+rVV10": 4, "energy_eV": {"r²SCAN+rVV10": 7.91, "RPBE": 6.92, "rev-vdW-DF2": 8.22}, "methods_on_the_sign": "they agree", "bonds_cut": {"Ru–Ru": 8}, "atoms_tried": 3, "largest_move_of_the_rest_Å": 0.07, "doubts": ["Some of these results are doubtful; see the notes after them."], "notes_on_the_results": {"doubts": ["It's magnetic in r²SCAN+rVV10 (13.0 μB over all atoms) but hardly or not at all in RPBE, so that may be r²SCAN's known excess of magnetism.", "In r²SCAN+rVV10 the program warned of: unconfirmed state.", "In RPBE the program warned of: unconfirmed state.", "In rev-vdW-DF2 the program warned of: unconfirmed state."]}}]}, "the_modified_layer": {"about": "All in r²SCAN+rVV10, as means over each group. For the surface's own atoms, two numbers are the values before and after the modification. Bonds are judged by distance. A back bond joins two of the starting surface's atoms, other than H and terminal groups, and counts as broken once it's 25% longer or another atom has gone into it. ICOHP (more negative for a stronger covalent bond, and not a bond energy) and the bond order ICOBI come from our DFT code's own, still provisional projection, and compare only between bonds of the same elements. Bader's charges are left out where their basins are in doubt. Löwdin's depend on the projection, and show only trends.", "added_atoms": [{"atoms": "6 F, bonded to 2 Ru", "height_over_those_Å": 1.57, "Bader_charge_e": -0.62, "Löwdin_charge_e": -0.49, "F–Ru": {"length_Å": 2.077, "ICOHP_eV": -2.28, "ICOBI": 0.26}}], "lowest_and_highest_added_atom_over_the_starting_top_Å": [1.6, 1.72], "mean_distance_to_the_nearest_like_added_atom_Å": {"F": 2.87}, "the_surface's_atoms": [{"atoms": "4 Ru, bonded to 1 F of the added atoms", "rise_Å": 0.02, "Bader_charge_e": [-0.04, 0.26], "change_of_Löwdin_charge_e": 0.25, "size_of_the_Hirshfeld_moment_μB": [0.75, 0.6], "back_bonds_an_atom": {"before": 8.0, "kept": 8.0}, "kept_back_bonds": {"to": "Ru", "length_Å": [2.627, 2.627], "ICOHP_eV": [-1.64, -1.59], "ICOBI": [0.386, 0.375]}}, {"atoms": "4 Ru, bonded to 2 F of the added atoms", "rise_Å": 0.15, "Bader_charge_e": [-0.04, 0.47], "change_of_Löwdin_charge_e": 0.39, "size_of_the_Hirshfeld_moment_μB": [0.75, 0.47], "back_bonds_an_atom": {"before": 8.0, "kept": 8.0}, "kept_back_bonds": {"to": "Ru", "length_Å": [2.627, 2.699], "ICOHP_eV": [-1.64, -1.4], "ICOBI": [0.386, 0.338]}}], "broken_back_bonds_in_the_cell": 0, "the_cell's_net_and_summed_absolute_moments_μB": {"before": [-0.0, 13.8], "after": [2.83, 14.1]}}, "levels_eV": {"work_function_before_and_after": {"r²SCAN+rVV10": [4.86, 6.46], "RPBE": [4.57, 6.12], "rev-vdW-DF2": [5.01, 6.5]}, "its_change": {"r²SCAN+rVV10": 1.6, "RPBE": 1.55, "rev-vdW-DF2": 1.49}}, "other_structures": {"others_that_r²SCAN+rVV10_relaxed_to_within_0.01_to_0.2_eV_a_cell": 4, "some_with_other_sites_or_bonds (which needn't be the next lowest)": [{"r²SCAN+rVV10_energy_above_this_one_eV_a_cell": 1.31, "added_atoms": "5 F bonded to 2 Ru; 1 F bonded to 1 Ru. Broken bonds of the surface's own: 6. New ones: 2."}]}, "structure": {"about": "Relaxed in r²SCAN+rVV10, in Cartesian Å, and without its 32 deepest atoms.", "cell": [[10.788, 0.0, 0.0], [0.0, 8.504, 0.0], [0.0, 0.0, 27.0]], "added": ["F 6.57 3.19 11.36", "F 6.57 7.44 11.36", "F 1.52 3.19 11.36", "F 1.52 7.44 11.36", "F 9.44 7.44 11.24", "F 9.44 3.19 11.24"], "others": ["Ru 7.97 3.19 9.79", "Ru 7.97 7.44 9.79", "Ru 0.12 3.19 9.79", "Ru 0.12 7.44 9.79", "Ru 5.40 3.19 9.66", "Ru 5.40 7.44 9.66", "Ru 2.69 3.19 9.66", "Ru 2.69 7.44 9.66", "Ru 4.05 1.06 8.93", "Ru 4.05 5.31 8.93", "Ru 1.34 1.06 8.91", "Ru 1.34 5.32 8.91", "Ru 6.76 1.06 8.91", "Ru 6.76 5.31 8.91", "Ru 9.44 1.06 8.90", "Ru 9.44 5.31 8.90", "Ru 9.44 3.19 7.46", "Ru 9.44 7.44 7.46", "Ru 6.74 3.19 7.42", "Ru 6.74 7.44 7.42", "Ru 1.35 3.19 7.42", "Ru 1.35 7.44 7.42", "Ru 4.05 3.19 7.41", "Ru 4.05 7.44 7.41", "Ru 8.10 1.06 6.66", "Ru 8.10 5.31 6.66", "Ru 10.78 1.06 6.66", "Ru 10.78 5.31 6.66", "Ru 2.70 1.06 6.64", "Ru 2.70 5.31 6.64", "Ru 5.39 1.06 6.64", "Ru 5.39 5.31 6.64"]}, "notes_on_the_results": {"doubts": ["It's magnetic in r²SCAN+rVV10 (14.1 μB over all atoms) but hardly or not at all in RPBE, so that may be r²SCAN's known excess of magnetism.", "In r²SCAN+rVV10 the program warned of: unconfirmed state.", "In RPBE the program warned of: unconfirmed state.", "In rev-vdW-DF2 the program warned of: unconfirmed state.", "Of the starting surface: It's magnetic in r²SCAN+rVV10 (13.8 μB over all atoms) but hardly or not at all in RPBE, so that may be r²SCAN's known excess of magnetism."]}, "run_times": ["r²SCAN+rVV10 relaxation of the starting surface in our DFT code, with other functionals' single points (64 atoms): 5,924 s on 16 vCPUs (AMD EPYC).", "r²SCAN+rVV10 relaxations of a gas in our DFT code, with other functionals' single points, 7 runs (1 to 6 atoms): 29 to 1,851 s each on 8 vCPUs (AMD EPYC).", "relaxations with the treatment undone, on the learned potential PET-MAD-S (1.6): 19 s on 32 vCPUs (AMD EPYC).", "r²SCAN+rVV10 relaxations of the surfaces that products leave behind, in our DFT code, with other functionals' single points, 2 runs (63 to 69 atoms): 2,002 to 8,353 s each on 32 vCPUs (AMD EPYC).", "basin hopping on the learned potentials PET-MAD-XS and PET-MAD-S (1.6), 2 runs (70 atoms): 531 to 874 s each on 16 vCPUs (AMD EPYC).", "r²SCAN+rVV10 relaxations of a coverage's candidates in our DFT code, with other functionals' single points (70 atoms): 22,803 s on 32 vCPUs (Intel Xeon).", "relaxations with a learned potential, and not DFT (70 atoms): 2 s on one shared H100."]}